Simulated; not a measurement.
{"formula": "Sc4RuPd", "space_group": "P4/mmm", "property": "relaxed structure and formation energy", "method": {"name": "r²SCAN", "program": "dft", "known_error": "On alloys and other crystals with few anions or none in our tests, it missed measured formation enthalpies by 0.05 eV per atom and volumes by 1.5% on average. Its competing phases and elements may have used any of our builds. Put on one zero, their energies agreed within 0.13 meV per atom in nine of ten, but about one magnetic run in fifty ended in another state."}, "notes": ["A learned potential took the relaxation's first steps, and DFT finished it. No distortion of lower symmetry was looked for, except any that an order of spins or orbitals brings, so the crystal may be unstable against one.", "The hull is built from a list of measured and predicted phases of these elements, in the same method. Most of those were relaxed by a learned potential and then loosely by DFT, which in a few left the potential's cell as it was.", "In our tests the cohesive energies of 22 transition metals missed by 0.4 eV per atom on average, and a compound carries its elements' errors in proportion.", "The states at the Fermi level are averaged over about 0.1 eV.", "A label such as Sc1 counts that element's sites, in the structure's order.", "The formation energy is relative to hcp Sc (ferromagnetic in r²SCAN, unlike the real metal; the moments lower that metal by about 40 meV per Sc atom), hcp Ru and fcc Pd (ferromagnetic in r²SCAN, unlike the real metal; the moments lower that metal by about 10 meV per Pd atom).", "Our list of phases has no other structure of this formula, so none was compared.", "r²SCAN can give a metal moments that are too large, or that the real one lacks, and can choose the wrong order."], "caution": "Some of these results are doubtful; see the notes after them.", "structure": {"cell": {"a": 3.298, "c": 10.89}, "sites": [["Sc", "2g", 0, 0, 0.3522], ["Sc", "2h", 0.5, 0.5, 0.1375], ["Ru", "1a", 0, 0, 0], ["Pd", "1d", 0.5, 0.5, 0.5]], "relaxed_in": "r²SCAN", "before_relaxation": {"source": "a calculated one from the Alexandria database", "space_group": "P4/mmm", "cell": {"a": 3.237, "c": 11.657}, "sites": [["Sc", "2g", 0, 0, 0.3561], ["Sc", "2h", 0.5, 0.5, 0.1316], ["Ru", "1a", 0, 0, 0], ["Pd", "1d", 0.5, 0.5, 0.5]]}}, "values": {"formation_energy_eV_per_atom": -0.513, "energy_above_hull_meV_per_atom": 72, "cohesive_energy_eV_per_atom": 4.93, "band_gap_eV": 0.0, "states_at_fermi_level_per_eV_per_atom": 0.8, "unenhanced_sommerfeld_coefficient_mJ_per_K2_per_mol_of_atoms": 1.88, "density_g_per_cm3": 5.43, "volume_Å3_per_atom": 19.74, "magnetic_order": "antiferromagnetic", "kind_of_order_is_decided_in_this_method": false, "net_moment_μB_per_formula_unit": 0.0, "dimensions_of_bonding": 3, "is_polar": false, "nearest_neighbours_Å": {"Sc–Ru": 2.77, "Sc–Pd": 2.83}, "neighbours": {"Sc1": "4 Pd at 2.83 Å and 9 Sc (1 at 3.22 and 8 at 3.30 Å)", "Sc2": "4 Ru at 2.77 Å and 9 Sc (1 at 2.99 and 8 at 3.30 Å)", "Ru": "8 Sc at 2.77 Å [cube]", "Pd": "8 Sc at 2.83 Å and 4 Pd at 3.30 Å"}, "shortest_distances_of_other_pairs_Å": {"Ru–Ru": 3.3}, "lowest_mixture_of_other_formulas": [{"formula": "Sc2Pd", "space_group": "Fd-3m", "share_of_atoms": 0.5, "formation_energy_eV_per_atom": -0.662, "structure_is_from": "the Materials Project"}, {"formula": "Sc2Ru", "space_group": "I4/mmm", "share_of_atoms": 0.5, "formation_energy_eV_per_atom": -0.506, "structure_is_from": "OQMD"}], "energy_above_that_mixture_meV_per_atom": 72}, "notes_on_the_results": {"notes": ["The magnetic order is undecided, since the lowest states are too close to rank with confidence."]}, "run_times": {"relaxation_and_ground_state": ["The learned potential PET-MAD, first guess at the structure, which DFT may not use (6 atoms): 11 s on 4 vCPUs (AMD EPYC).", "r²SCAN single point, 17 runs: from 6 s (6 atoms, 256 k-points, light settings) to 36 s (12 atoms, 128 k-points, spin-polarised, light settings) on 4 vCPUs (AMD EPYC), summing to 6.9 min.", "r²SCAN single point, 2 runs (spin-polarised): 21 s (12 atoms, 484 k-points) and 56 s (24 atoms, 128 k-points, light settings) on 16 vCPUs (AMD EPYC).", "r²SCAN relaxation, 2 runs (spin-polarised): 11 s (6 atoms, 324 k-points, 6 steps) and 16 s (12 atoms, 162 k-points, 5 steps) on 16 vCPUs (AMD EPYC).", "r²SCAN single point with band energies (12 atoms, 484 k-points, bands at 120 k-points, spin-polarised): 36 s on 16 vCPUs (AMD EPYC).", "Together these used 66 vCPU-minutes."]}}